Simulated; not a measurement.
{"formula": "TaVPt6", "space_group": "P4/mmm", "property": "magnetic ground state among collinear orders", "method": {"name": "r²SCAN", "program": "dft", "known_error": "On metals of V to Ni other than oxides and halides in our tests, it told rightly whether a magnet has a net moment or is an antiferromagnet in 82 of 96, made strong magnets' net moments 14% too large on average, and gave moments to 13 of 22 that have no magnetic order. Its competing phases and elements may have used any of our builds. Put on one zero, their energies agreed within 0.13 meV per atom in nine of ten, but about one magnetic run in fifty ended in another state."}, "notes": ["The moments are spins alone, and a site's is that within a sphere whose radius is about 0.4 of its atom's shortest bond.", "A label such as Pt2 counts that element's sites, in the structure's order.", "The values with spin–orbit coupling rest on a further run, with no atom moved and the spins started along c. All the others leave it out.", "The polarisation is averaged over about 0.1 eV.", "Moments that are too large can reverse the polarisation's sign, as they do in iron.", "In our tests r²SCAN made most magnetic metals' net moments too large, a few by over half. A weak moment can be several times too large, and even a large one may not be real."], "caution": "Some of these results are doubtful; see the notes after them.", "structure": {"cell": {"a": 3.948, "c": 7.866}, "sites": [["Ta", "1a", 0, 0, 0], ["V", "1b", 0, 0, 0.5], ["Pt", "1c", 0.5, 0.5, 0], ["Pt", "1d", 0.5, 0.5, 0.5], ["Pt", "4i", 0, 0.5, 0.2477]], "relaxed_in": "r²SCAN", "starting_structure": "a calculated one from the Alexandria database"}, "values": {"magnetic_order": "ferromagnetic", "kind_of_order_is_decided_in_this_method": true, "net_moment_μB_per_formula_unit": 2.14, "magnetisation_T": 0.2, "site_moments_μB": {"Ta": 0.08, "V": 1.99, "Pt2": -0.03}, "spin_polarisation_at_fermi_level_percent": 70, "with_spin_orbit": {"sizes_of_spin_moments_μB": {"V": 2.0}, "net_spin_moment_μB_per_formula_unit": 2.19}, "without_it_on_the_same_k_points": {"sizes_of_spin_moments_μB": {"V": 2.0}, "net_spin_moment_μB_per_formula_unit": 2.16}, "list_of_orders": [{"order": "parallel spins", "energy_meV_per_magnetic_atom": 0}, {"order": "spins opposed in none of the V–V pairs at 3.95 Å and all at 7.87 Å", "energy_meV_per_magnetic_atom": 8.0}, {"order": "spins opposed in 1/4 of the V–V pairs at 3.95 Å and none at 7.87 Å", "energy_meV_per_magnetic_atom": 35}, {"order": "spins opposed in all of the V–V pairs at 3.95 Å and all at 7.87 Å", "energy_meV_per_magnetic_atom": 36}]}, "ground_state": {"method": "r²SCAN", "program": "dft", "energy_above_hull_meV_per_atom": 27}, "notes_on_the_results": {"notes": ["By their coarse meshes of k-points, the list's energies can be several meV off.", "This is the lowest state found from eight collinear starts. The list's distances and energies, per V, are from rougher runs with fewer k-points, on the structure relaxed from parallel spins. With the two compared states relaxed and with the full k-points, the best other state lies 10.4 meV per V higher. The list leaves out further states, from +39 up."]}}